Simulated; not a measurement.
{"layers_of": "CH2CHCHCH2", "formula": "C4H6", "series": "Only the coverage changes.", "face": "Mo(110)", "about": "Part of a network of reactions for the thermal atomic layer deposition of Mo on itself. The slab was cut from the crystal at rev-vdW-DF2's lattice (a = 3.149 Å), and is 6.7 Å thick, with its lowest 50% of atoms held. In rev-vdW-DF2's tests of this slab with Cl, CO and an adatom, a finer k-mesh than the energies' moved an energy of adsorption by up to 0.03 eV (1.5%), a wider cell (where the site was the same) by 0.02 eV (0.8%), and more held layers by 0.02 eV (0.9%), where the percentages are of those energies' mean size. ", "method": "Plane-wave PAW DFT in our DFT code. rev-vdW-DF2 made the structures and vibrations, from starts that learned potentials proposed, and r²SCAN+rVV10, optB88-vdW and RPBE are single points on those structures. optB88-vdW is close kin to rev-vdW-DF2, so their agreement shows little. RPBE has no dispersion, so it binds large fragments too weakly, to the slab and to each other. A star marks what is adsorbed. Energies are electronic, with no zero-point energy unless they say so. PET-MAD ran with D3 dispersion. The slab is Mo64, with its lowest 32 atoms held, in a cell of 1.12 nm² by 25 Å, with a dipole correction. Its k-mesh is 2×2 shifted for structures and 3×3 for energies, which are extrapolated from a Gaussian smearing of 0.2 eV. Each energy had a search for lower electronic states. rev-vdW-DF2's also tested for a magnet, and the other methods have spin only where it found one. Each layer is the lowest that was found with every copy whole and touching the slab, and with no atom of the slab over about 1.8 Å from its site. It has to repeat with the cell, so an order that doesn't fit is missed. Copies may not come within bonding distance, of about 1.25 single bonds, except by metal, Si or B atoms, or as bare P. Nothing here tests a layer against breaking up, or against a compound of the film.", "known_errors": ["Against 9 binding energies of H, O and small molecules on Ru, Rh and Ir, derived from measurements, the mean absolute error was 0.33 eV (29% of the mean size) in rev-vdW-DF2, 0.49 (43%) in r²SCAN+rVV10, 0.33 (29%) in optB88-vdW and 0.29 (25%) in RPBE. In rev-vdW-DF2, all of them were too strong. RPBE's error is mostly that of NH₃ and two alkanes, which it binds too weakly or not at all. In rev-vdW-DF2, 7 differences between them of over 0.2 eV (0.61 on average) were 25% off, and 100% had the right sign. So rev-vdW-DF2 missed our pass mark (0.2 eV and 25%, with differences under 50% off and 85% right in sign). Trends between faces are barely tested. No measured case had a halogen, a precursor or a large ligand, or was on Mo or a compound.", "Against the 7 densest layers seen in vacuum on Ru and Rh, the mean absolute error was 0.10 of a layer (17% of the mean size) in rev-vdW-DF2, 0.14 (23%) in r²SCAN+rVV10, 0.10 (17%) in optB88-vdW and 0.08 (14%) in RPBE. Ours end where one more molecule binds by under 30 kT, partly at assumed temperatures, and Cl's and Br's were 56% and 31% too dense in rev-vdW-DF2, though slow sticking may limit the measured ones. Against 2 measured falls of binding with coverage on Ru, the mean absolute error was 0.18 eV (41% of the mean size) in rev-vdW-DF2, 0.15 (34%) in r²SCAN+rVV10, 0.18 (40%) in optB88-vdW and 0.07 (16%) in RPBE. So rev-vdW-DF2 met our pass mark (20% in the layers, and 0.2 eV and 50% in the falls). No measured case was of a large ligand, or on Mo or a compound.", "For 42 random fragments and faces, a search twice as long from another seed differed by 0.010 eV a copy on average over 216 counts (4% of their mean change with coverage), and 0.24 at worst, where no atom of the slab had moved by over 0.8 Å. Where one had, it was 0.037 eV a copy on average over 69 counts (11% of their mean change with coverage), and 0.23 at worst.", "In 54 random cases with no spin in the narrower cells, VASP's r²SCAN+rVV10 gave the changes in a copy's mean energy with coverage within 0.011 eV of this program's on average (2.4% of their mean size), and 0.05 eV at worst."], "search": "At each count the learned potential PET-MAD began 64 to 96 relaxations, of ordered and random arrangements and of changes to the lowest. Another learned potential also ranked the lowest, with short anneals. DFT relaxed up to 5 of each count, and a lower one may exist.", "reaction": "CH2CHCHCH2(g) → CH2CHCHCH2*", "how_to_read": "A further copy's energy is the mean for those added since the row before. Structures have z from the clean slab's highest atom, and leave out H. Distances between copies leave out H.", "clean_face_in_rev-vdW-DF2": {"sides_Å": [[10.91, 0.0], [-3.64, 10.28]], "repeats_of_its_smallest_cell": 16, "work_function_eV": 4.84, "highest_atoms_Å": "Mo 0.00 0.00 -2.14; Mo -0.91 2.57 -2.14; Mo -1.82 5.14 -2.14; Mo -2.73 7.71 -2.14; Mo 2.73 0.00 -2.14; Mo 1.82 2.57 -2.14; Mo 0.91 5.14 -2.14; Mo 0.00 7.71 -2.14; Mo 5.45 0.00 -2.14; Mo 4.54 2.57 -2.14; Mo 3.64 5.14 -2.14; Mo 2.73 7.71 -2.14; Mo 8.18 0.00 -2.14; Mo 7.27 2.57 -2.14; Mo 6.36 5.14 -2.14; Mo 5.45 7.71 -2.14; Mo 0.91 1.28 0.00; Mo 0.00 3.86 0.00; Mo -0.91 6.43 0.00; Mo -1.82 9.00 0.00; Mo 3.64 1.29 0.00; Mo 2.73 3.86 0.00; Mo 1.82 6.43 0.00; Mo 0.91 9.00 0.00; Mo 6.36 1.29 0.00; Mo 5.45 3.86 0.00; Mo 4.54 6.43 0.00; Mo 3.64 9.00 0.00; Mo 9.09 1.29 0.00; Mo 8.18 3.86 0.00; Mo 7.27 6.43 0.00; Mo 6.36 9.00 0.00"}, "layers": [{"copies": 1, "per_nm²": 0.9, "each_further_copy_eV": {"rev-vdW-DF2": -2.9, "r²SCAN+rVV10": -3.27, "optB88-vdW": -2.67, "RPBE": -1.49, "range": "1.78 eV, 69% of their mean size (0.60 eV without RPBE)", "signs": "agree"}, "in_rev-vdW-DF2": {"copies_by_their_bonds": {"C to 1 Mo; C to 2 Mo (×2); C to 3 Mo; H to 1 Mo (×2)": 1}, "bonds_to_the_slab_Å": {"C–Mo": "2.19 to 2.60", "H–Mo": "2.00 to 2.10"}, "mean_bader_charge_e": -1.16, "work_function_eV": 4.28, "largest_move_of_a_slab_atom_Å": 0.13, "structure_Å": "C -1.93 5.87 1.99; C -1.60 4.42 1.83; C -0.43 3.68 2.25; C -0.38 2.27 1.83"}}, {"copies": 2, "per_nm²": 1.8, "each_further_copy_eV": {"rev-vdW-DF2": -2.82, "r²SCAN+rVV10": -3.17, "optB88-vdW": -2.62, "RPBE": -1.41, "range": "1.76 eV, 70% of their mean size (0.55 eV without RPBE)", "signs": "agree"}, "mean_of_all_copies_eV": {"rev-vdW-DF2": -2.86, "r²SCAN+rVV10": -3.22, "optB88-vdW": -2.65, "RPBE": -1.45}, "in_rev-vdW-DF2": {"copies_by_their_bonds": {"C to 2 Mo (×4); H to 1 Mo": 1, "C to 1 Mo; C to 2 Mo (×2); C to 3 Mo; H to 1 Mo (×2)": 1}, "bonds_to_the_slab_Å": {"C–Mo": "2.15 to 2.64", "H–Mo": "1.99 to 2.12"}, "to_the_nearest_other_copy_Å": "4.45", "mean_bader_charge_e": -1.16, "work_function_eV": 3.86, "largest_move_of_a_slab_atom_Å": 0.18, "structure_Å": "C 3.10 6.43 2.01; C 3.58 7.80 2.17; C 2.67 8.93 1.99; C 3.26 10.28 1.97; C -2.81 8.44 2.02; C -2.50 6.99 1.84; C -1.34 6.24 2.26; C -1.30 4.82 1.83"}}, {"copies": 3, "per_nm²": 2.7, "each_further_copy_eV": {"rev-vdW-DF2": -2.57, "r²SCAN+rVV10": -2.93, "optB88-vdW": -2.4, "RPBE": -1.05, "range": "1.88 eV, 84% of their mean size (0.53 eV without RPBE)", "signs": "agree"}, "mean_of_all_copies_eV": {"rev-vdW-DF2": -2.76, "r²SCAN+rVV10": -3.12, "optB88-vdW": -2.57, "RPBE": -1.32}, "in_rev-vdW-DF2": {"copies_by_their_bonds": {"C to 2 Mo (×4); H to 1 Mo": 2, "C to 1 Mo (×2); C to 3 Mo (×2)": 1}, "bonds_to_the_slab_Å": {"C–Mo": "2.15 to 2.64", "H–Mo": "2.10 to 2.13"}, "to_the_nearest_other_copy_Å": "3.50 to 3.78", "mean_bader_charge_e": -1.15, "work_function_eV": 3.52, "largest_move_of_a_slab_atom_Å": 0.24, "structure_Å": "C 9.58 3.84 2.00; C 9.09 2.48 2.17; C 10.02 1.35 2.01; C 9.45 0.00 1.97; C 1.21 10.70 1.86; C 1.61 9.36 2.31; C 0.78 8.21 2.32; C -0.62 8.16 1.85; C 2.34 5.04 2.02; C 3.46 5.97 2.19; C 4.84 5.48 2.00; C 5.90 6.50 1.98"}}, {"copies": 4, "per_nm²": 3.6, "each_further_copy_eV": {"rev-vdW-DF2": -1.97, "r²SCAN+rVV10": -2.38, "optB88-vdW": -1.75, "RPBE": -0.02, "range": "2.36 eV, 154% of their mean size (0.63 eV without RPBE)", "signs": "too near zero to tell"}, "mean_of_all_copies_eV": {"rev-vdW-DF2": -2.56, "r²SCAN+rVV10": -2.94, "optB88-vdW": -2.36, "RPBE": -0.99}, "in_rev-vdW-DF2": {"copies_by_their_bonds": {"C to 2 Mo (×4); H to 1 Mo": 4}, "bonds_to_the_slab_Å": {"C–Mo": "2.15 to 2.59", "H–Mo": "2.08"}, "to_the_nearest_other_copy_Å": "3.07", "mean_bader_charge_e": -1.18, "work_function_eV": 3.46, "largest_move_of_a_slab_atom_Å": 0.25, "structure_Å": "C 1.22 3.80 2.00; C 1.79 5.14 2.17; C 0.87 6.28 2.04; C 1.47 7.62 2.03; C 8.49 -1.34 2.00; C 9.06 0.00 2.17; C 8.14 1.14 2.04; C 8.74 2.48 2.03; C 4.85 1.23 2.00; C 5.43 2.57 2.17; C 4.51 3.71 2.04; C 5.11 5.05 2.03; C -2.42 6.37 2.00; C -1.85 7.71 2.17; C -2.77 8.85 2.04; C -2.17 10.20 2.03"}}, {"copies": 5, "per_nm²": 4.5, "each_further_copy_eV": {"rev-vdW-DF2": 1.89, "r²SCAN+rVV10": 2.02, "optB88-vdW": 1.6, "RPBE": 2.97, "range": "1.37 eV, 65% of their mean size (0.42 eV without RPBE)", "signs": "agree"}, "mean_of_all_copies_eV": {"rev-vdW-DF2": -1.67, "r²SCAN+rVV10": -1.95, "optB88-vdW": -1.57, "RPBE": -0.2}, "in_rev-vdW-DF2": {"copies_by_their_bonds": {"C to 1 Mo; C to 2 Mo (×3); H to 1 Mo": 1, "C to 1 Mo (×2); C to 2 Mo (×2)": 1, "C to 2 Mo; C to 3 Mo; H to 1 Mo (×2)": 1, "C to 1 Mo; C to 2 Mo; H to 1 Mo": 1, "C to 1 Mo; C to 2 Mo (×3)": 1}, "bonds_to_the_slab_Å": {"C–Mo": "2.17 to 2.70", "H–Mo": "1.98 to 2.10"}, "to_the_nearest_other_copy_Å": "2.94 to 3.27", "mean_bader_charge_e": -0.89, "work_function_eV": 3.82, "largest_move_of_a_slab_atom_Å": 0.29, "structure_Å": "C 0.43 2.22 1.89; C 1.48 3.22 2.10; C 2.90 2.77 2.07; C 3.18 1.37 2.34; C 1.60 6.43 2.39; C 1.88 7.83 2.42; C 0.95 8.91 2.41; C -0.46 8.67 2.14; C 8.59 4.68 4.50; C 9.30 4.07 3.54; C 9.42 4.48 2.11; C 8.76 5.76 1.68; C 7.74 9.80 4.21; C 7.11 9.07 3.26; C 6.11 9.57 2.32; C 4.99 8.71 1.92; C 7.16 1.58 2.17; C 6.08 2.58 2.12; C 6.44 3.99 2.04; C 5.41 5.09 2.05"}}], "denser_layers": "The search stopped once further copies bound over 3.5 eV more weakly than a lone one on PET-MAD. Beyond 4 in the cell further copies are unbound against CH2CHCHCH2(g) in every method, so those rows are forced packings. A real layer may saturate well before that.", "run_times": ["a search for a fragment's layers with the learned potential PET-MAD (114 atoms): 840 s on 16 vCPUs (AMD EPYC).", "anneals by molecular dynamics, and relaxations with a learned potential, and not DFT, 5 runs (74 to 114 atoms): 97 to 130 s each on one shared H100.", "relaxations with a learned potential, and not DFT, 5 runs (74 to 114 atoms): 2 s each on one shared H100.", "rev-vdW-DF2 relaxation of a slab in our DFT code, 21 runs (64 to 114 atoms): 29 to 238 s each on 16 vCPUs (AMD EPYC).", "rev-vdW-DF2 single point on a slab in our DFT code, with a search for lower electronic states, 7 runs (64 to 114 atoms): 20 to 498 s each on 16 vCPUs (AMD EPYC).", "r²SCAN+rVV10 single point on a slab in our DFT code, with a search for lower electronic states, 6 runs (64 to 114 atoms): 134 to 217 s each on 16 vCPUs (AMD EPYC).", "optB88-vdW single point on a slab in our DFT code, with a search for lower electronic states, 6 runs (64 to 114 atoms): 41 to 94 s each on 16 vCPUs (AMD EPYC).", "RPBE single point on a slab in our DFT code, with a search for lower electronic states, 6 runs (64 to 114 atoms): 37 to 58 s each on 16 vCPUs (AMD EPYC)."]}